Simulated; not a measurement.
{"series": "Atoms on a site of S, beside a vacancy on a site of S in the same plane of atoms, in monolayer PtS₂", "what_changes": "what is put in", "about": "These values are gathered from the members' own records, and the series may have further members that aren't given here. A pair of members is compared in the methods that have both. The methods disagree on it if two put it in opposite orders, each by more than any stated margin, and it's otherwise too close to tell if one is within that margin. Signs are counted likewise. A percentage is null where the mean size is within the margin. Agreement between methods doesn't show that they're right.", "quantities": [{"quantity": "the neutral defect's formation energy, with every element from its own phase, in eV", "methods_and_checks": ["Plane-wave DFT, of single defects or pairs in free-standing monolayers, in cells of 72 to 252 sites at Γ, with no spin–orbit coupling. Each charge's lowest shape and spin was searched for, and charged cells are corrected to a lone defect. HSE06, r²SCAN+rVV10 and rev-vdW-DF2 are relaxed on their own lattices. The screened hybrid, whose exact exchange follows the sheet's screening, is a single point on HSE06's structure. X_Y is X on a site of Y, v a vacancy, ad an adatom and i an interstitial. The levels missed their lab check, by about 15% of the gap against 12 that were measured on substrates, and ordered those no better than chance. HSE06's type of doping was right in 24 of 26 cases. No formation energy was checked against a measurement."], "members": [{"member": "v_S–v_S", "HSE06": 4.05, "r²SCAN+rVV10": 4.07, "rev-vdW-DF2": 3.7}, {"member": "O_S–v_S", "HSE06": 2.45, "r²SCAN+rVV10": 2.1, "rev-vdW-DF2": 1.85}, {"member": "Pt_S–v_S", "note": "Its reservoir is a metal that HSE06 suits poorly. The defect overlaps its images, so this value depends on the cell's size. In r²SCAN+rVV10 it moves by +0.14 eV from Γ to the zone's boundary.", "HSE06": 3.88, "r²SCAN+rVV10": 4.24, "rev-vdW-DF2": 3.92}], "agreement": {"margin": 0.1, "all methods": {"on_each_member's_sign": {"agree": 3, "disagree": 0}, "on_each_pair's_order": {"agree": 2, "disagree": 1}}, "r²SCAN+rVV10 against HSE06": {"on_each_member's_sign": {"agree": 3, "disagree": 0}, "on_each_pair's_order": {"agree": 2, "disagree": 1}, "mean_difference": 0.01, "mean_absolute_difference_as_percent_of_the_mean_size": 7.0, "mean_absolute_difference_in_changes_between_members_as_percent_of_their_mean_size": 44.4}, "rev-vdW-DF2 against HSE06": {"on_each_member's_sign": {"agree": 3, "disagree": 0}, "on_each_pair's_order": {"agree": 2, "disagree": 1}, "mean_difference": -0.303, "mean_absolute_difference_as_percent_of_the_mean_size": 9.5, "mean_absolute_difference_in_changes_between_members_as_percent_of_their_mean_size": 40.0}}}, {"quantity": "the (+1/0) level, in eV above the middle of each method's own gap", "methods_and_checks": ["Plane-wave DFT, of single defects or pairs in free-standing monolayers, in cells of 72 to 252 sites at Γ, with no spin–orbit coupling. Each charge's lowest shape and spin was searched for, and charged cells are corrected to a lone defect. HSE06, r²SCAN+rVV10 and rev-vdW-DF2 are relaxed on their own lattices. The screened hybrid, whose exact exchange follows the sheet's screening, is a single point on HSE06's structure. X_Y is X on a site of Y, v a vacancy, ad an adatom and i an interstitial. The levels missed their lab check, by about 15% of the gap against 12 that were measured on substrates, and ordered those no better than chance. HSE06's type of doping was right in 24 of 26 cases. No formation energy was checked against a measurement."], "members": [{"member": "v_S–v_S", "note": "HSE06's gap is 2.69 eV.", "HSE06": -0.6, "screened hybrid": -0.65, "r²SCAN+rVV10": -0.69, "rev-vdW-DF2": -0.67}, {"member": "O_S–v_S", "note": "HSE06's gap is 2.69 eV.", "HSE06": -0.78, "screened hybrid": -0.81, "r²SCAN+rVV10": -0.84, "rev-vdW-DF2": -0.81}, {"member": "Pt_S–v_S", "note": "HSE06's gap is 2.69 eV.", "HSE06": -0.79, "screened hybrid": -0.83, "r²SCAN+rVV10": -0.86, "rev-vdW-DF2": -0.83}], "agreement": {"margin": 0.1, "all methods": {"on_each_member's_sign": {"agree": 3, "disagree": 0}, "on_each_pair's_order": {"agree": 2, "disagree": 0, "too_close_to_tell": 1}}, "screened hybrid against HSE06": {"on_each_member's_sign": {"agree": 3, "disagree": 0}, "on_each_pair's_order": {"agree": 2, "disagree": 0, "too_close_to_tell": 1}, "mean_difference": -0.04, "mean_absolute_difference_as_percent_of_the_mean_size": 5.5, "mean_absolute_difference_in_changes_between_members_as_percent_of_their_mean_size": 10.5}, "r²SCAN+rVV10 against HSE06": {"on_each_member's_sign": {"agree": 3, "disagree": 0}, "on_each_pair's_order": {"agree": 2, "disagree": 0, "too_close_to_tell": 1}, "mean_difference": -0.0733, "mean_absolute_difference_as_percent_of_the_mean_size": 10.1, "mean_absolute_difference_in_changes_between_members_as_percent_of_their_mean_size": 15.8}, "rev-vdW-DF2 against HSE06": {"on_each_member's_sign": {"agree": 3, "disagree": 0}, "on_each_pair's_order": {"agree": 2, "disagree": 0, "too_close_to_tell": 1}, "mean_difference": -0.0467, "mean_absolute_difference_as_percent_of_the_mean_size": 6.5, "mean_absolute_difference_in_changes_between_members_as_percent_of_their_mean_size": 21.1}}}, {"quantity": "the (0/-1) level, in eV above the middle of each method's own gap", "methods_and_checks": ["Plane-wave DFT, of single defects or pairs in free-standing monolayers, in cells of 72 to 252 sites at Γ, with no spin–orbit coupling. Each charge's lowest shape and spin was searched for, and charged cells are corrected to a lone defect. HSE06, r²SCAN+rVV10 and rev-vdW-DF2 are relaxed on their own lattices. The screened hybrid, whose exact exchange follows the sheet's screening, is a single point on HSE06's structure. X_Y is X on a site of Y, v a vacancy, ad an adatom and i an interstitial. The levels missed their lab check, by about 15% of the gap against 12 that were measured on substrates, and ordered those no better than chance. HSE06's type of doping was right in 24 of 26 cases. No formation energy was checked against a measurement."], "members": [{"member": "v_S–v_S", "note": "HSE06's gap is 2.69 eV.", "HSE06": 0.75, "screened hybrid": 0.79, "r²SCAN+rVV10": 0.82, "rev-vdW-DF2": 0.85}, {"member": "O_S–v_S", "note": "HSE06's gap is 2.69 eV.", "HSE06": 0.72, "screened hybrid": 0.74, "r²SCAN+rVV10": 0.81, "rev-vdW-DF2": 0.86}, {"member": "Pt_S–v_S", "note": "HSE06's gap is 2.69 eV.", "HSE06": 0.79, "screened hybrid": 0.8, "r²SCAN+rVV10": 0.86, "rev-vdW-DF2": 0.89}], "agreement": {"margin": 0.1, "all methods": {"on_each_member's_sign": {"agree": 3, "disagree": 0}, "on_each_pair's_order": {"agree": 0, "disagree": 0, "too_close_to_tell": 3}}, "screened hybrid against HSE06": {"on_each_member's_sign": {"agree": 3, "disagree": 0}, "on_each_pair's_order": {"agree": 0, "disagree": 0, "too_close_to_tell": 3}, "mean_difference": 0.0233, "mean_absolute_difference_as_percent_of_the_mean_size": 3.1, "mean_absolute_difference_in_changes_between_members_as_percent_of_their_mean_size": null}, "r²SCAN+rVV10 against HSE06": {"on_each_member's_sign": {"agree": 3, "disagree": 0}, "on_each_pair's_order": {"agree": 0, "disagree": 0, "too_close_to_tell": 3}, "mean_difference": 0.0767, "mean_absolute_difference_as_percent_of_the_mean_size": 10.2, "mean_absolute_difference_in_changes_between_members_as_percent_of_their_mean_size": null}, "rev-vdW-DF2 against HSE06": {"on_each_member's_sign": {"agree": 3, "disagree": 0}, "on_each_pair's_order": {"agree": 0, "disagree": 0, "too_close_to_tell": 3}, "mean_difference": 0.113, "mean_absolute_difference_as_percent_of_the_mean_size": 15.0, "mean_absolute_difference_in_changes_between_members_as_percent_of_their_mean_size": null}}}]}